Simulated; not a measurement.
{"material": "amorphous SiO₂/largely crystalline HfO₂ with an oxide layer of 75% Ta and 25% Sc", "family": "dipole layers between amorphous silica and largely crystalline hafnia", "design": {"dopant": "Sc", "codopant": "Ta", "share": 75}, "added_cations_1e14_per_cm2": {"Sc": 1.81, "Ta": 5.44}, "method": "Learned potentials made this structure. NEP89 quenched the two films, and PET-MAD relaxed them, and then, with every mass set to 25 u, melted the middle of the stack at 5000 K, held it at 3200 K for 4.5 ps, cooled it to 1400 K in 9 ps and then to 100 K, and relaxed it. r²SCAN at 500 eV (PAW, Γ point, dipole correction) then relaxed it for up to 12 steps, towards 0.12 eV/Å. Atoms tagged 0 stayed where the potentials put them, and those tagged 2 moved as one body. The undoped stacks' and crystalline oxides' values were calculated beforehand in the DFT code, with the same PAW files. A threshold shift is the vacuum step of a blank, which is the same stack with a layer of HfO₂, less this stack's.", "check_against_measurements": "This method missed its check: for six elements, differences between mean shifts were 0.32 V off, where 0.25 was allowed and predicting no change gives 0.44. That supports a large change's direction, and not its size. The other quantities are unchecked. Measured with Sc alone, in other stacks: −0.05 V for a whole film of its oxide, with fixed charge taken out (Adachi et al., ECS Transactions 11(4), 157, 2007).", "limits": "There is no silicon channel, gate metal or fixed charge, and the layer was put at the interface by hand. The potentials have no explicit long-range electrostatics. PET-MAD's energies favour large dipoles more than r²SCAN's do, so it probably exaggerates differences between layers. The slab's free faces can set its gap. The melt's height is fixed by an assumed volume for each oxide, which the added thickness mostly repeats.", "note": "This is one small glass. Its step scatters from glass to glass by 0.6 to 1.2 V, depending on the layer, so only the mean of many is a prediction. A state's shares are as the DFT code divides it among the atoms, and another division would give other shares.", "zero_of_the_shifts": "The blank only adds HfO₂ to HfO₂, which should shift nothing, yet its vacuum step lies 0.26 ± 0.05 V from that of the stack with no layer, for an unknown cause. So the zero of these shifts is unsure by about that much, and those from the blank were mostly more negative than the measured ones. This layer's mean shift is negative from the blank and positive from the stack with no layer, so the calculation doesn't show which way it moves a threshold.", "threshold_shift_of_all_cells_V": {"mean": -0.075, "standard_error": 0.071, "cells": 124, "mean_from_the_stack_with_no_layer": 0.193}, "r2SCAN": {"vacuum_step_hafnia_less_silica_eV": -0.747, "slab_gap_eV": 3.274, "highest_filled_state_shares": {"O": 0.95, "Si": 0.0, "Hf": 0.05, "Sc": 0.0, "Ta": 0.0}, "lowest_empty_state_shares": {"O": 0.36, "Si": 0.0, "Hf": 0.05, "Sc": 0.01, "Ta": 0.58}, "threshold_shift_V": -0.269, "largest_force_left_eV_per_angstrom": 0.37, "dopants": {"Sc": {"effective_coordination_number": 4.6, "oxygen_bond_angstrom": 2.069, "share_of_its_oxygens_on_Si": 0.67, "share_of_its_oxygens_on_Hf": 0.22}, "Ta": {"effective_coordination_number": 4.84, "oxygen_bond_angstrom": 1.94, "share_of_its_oxygens_on_Si": 0.2, "share_of_its_oxygens_on_Hf": 0.56}}, "Si_O_Si_bridges": 43, "oxygens_on_one_Si": 10, "O_O_bonds": 0}, "structure_from_the_learned_potentials": {"cell_angstrom": [10.5, 10.5, 30.0], "elements": "O Si O O O Si Si Si Si O O Si O O O O Si O O O O O O Si O Si O O O O O Si O O O O Si O O Si O O Si O Si Si O O O Si Si Si Si O Si Si O Si O O O Si Si O O O O O O O O O O Hf O O O Hf Hf Hf O O O Hf O O O O Hf Hf Hf Hf O Hf Hf O O O O O Hf Hf O O O Hf Hf Hf O O O O O O O Hf O O O O O O O Hf O O Hf Hf Hf O O Hf O O O O Hf O O O O O O Hf O Sc O O O Ta O O Ta O O O O O O Ta O O O O Ta O Ta Ta Sc O", "tags": "10011101111111000001100011010111011110101011100001010001110100000111000122221112212121111111212211222121222122221112111221121212211122112211221211111111111111111111111111", "positions_angstrom": [[3.907, 0.442, 12.004], [4.524, 10.298, 6.065], [1.972, 4.996, 6.611], [2.992, 0.068, 9.632], [2.448, 5.002, 11.084], [4.642, 5.944, 14.274], [3.104, 3.962, 7.181], [9.996, 4.438, 12.927], [5.256, 9.986, 11.64], [0.662, 8.385, 10.768], [9.894, 9.71, 12.833], [0.764, 9.397, 12.06], [7.208, 3.231, 14.738], [6.958, 2.35, 10.24], [4.598, 0.019, 7.703], [3.506, 0.895, 5.402], [0.924, 6.164, 7.076], [7.426, 4.479, 6.458], [9.435, 8.549, 8.775], [10.432, 3.157, 13.882], [6.595, 0.322, 11.75], [1.912, 10.171, 7.006], [0.801, 6.593, 8.645], [9.848, 1.529, 6.409], [1.917, 8.921, 13.104], [8.797, 4.997, 10.31], [3.828, 8.836, 5.841], [8.65, 1.766, 12.231], [4.62, 3.964, 6.514], [2.519, 3.608, 13.382], [4.808, 3.881, 10.826], [10.363, 7.524, 9.637], [3.237, 8.404, 8.359], [7.258, 5.708, 15.695], [7.288, 8.717, 14.557], [4.751, 10.034, 14.838], [2.699, 0.937, 10.921], [7.57, 10.186, 7.658], [9.754, 4.158, 11.337], [2.565, 8.672, 6.885], [10.149, 9.261, 15.773], [9.697, 3.078, 6.816], [7.27, 4.823, 14.315], [5.338, 8.79, 12.696], [5.667, 8.787, 14.292], [2.15, 1.126, 6.284], [9.974, 0.565, 7.722], [9.91, 5.659, 6.692], [6.497, 2.114, 7.045], [3.315, 3.975, 10.193], [7.138, 0.727, 6.474], [7.771, 1.193, 11.04], [8.919, 4.444, 7.164], [8.658, 4.427, 8.782], [4.135, 9.626, 8.988], [6.289, 3.816, 10.189], [5.183, 9.312, 10.152], [2.276, 5.073, 12.691], [6.092, 4.233, 8.66], [1.313, 0.441, 11.596], [2.488, 2.455, 7.18], [8.942, 10.105, 8.54], [6.124, 3.7, 7.117], [1.508, 7.546, 6.402], [8.492, 1.073, 5.63], [7.279, 4.889, 10.886], [8.62, 0.28, 9.986], [9.316, 6.52, 10.35], [3.309, 4.565, 8.646], [6.03, 0.002, 5.529], [0.724, 1.404, 5.552], [2.685, 2.484, 10.464], [3.596, 2.752, 22.78], [5.346, 3.869, 23.062], [0.099, 5.279, 22.58], [5.339, 5.24, 24.531], [1.765, 9.364, 20.834], [7.027, 0.419, 20.522], [6.968, 5.506, 20.549], [7.098, 1.286, 24.171], [7.096, 0.029, 22.589], [0.105, 2.181, 19.168], [1.844, 10.489, 24.543], [5.777, 5.274, 16.99], [7.093, 8.003, 22.772], [5.352, 9.424, 21.013], [2.445, 6.906, 20.085], [8.838, 1.436, 20.758], [0.404, 0.379, 16.861], [3.574, 0.109, 20.466], [8.788, 2.956, 19.346], [1.944, 3.012, 19.05], [3.584, 5.28, 22.58], [5.331, 2.915, 19.112], [8.849, 3.867, 23.065], [8.842, 5.242, 24.532], [6.138, 0.717, 16.568], [5.335, 4.066, 20.912], [8.851, 10.49, 24.541], [5.346, 10.49, 24.545], [5.343, 9.12, 23.072], [3.564, 5.358, 20.519], [3.593, 0.028, 22.588], [7.104, 1.88, 19.006], [0.098, 2.752, 22.782], [3.589, 6.531, 24.165], [1.846, 3.87, 23.068], [0.142, 0.41, 20.339], [0.097, 0.03, 22.584], [0.092, 8.004, 22.775], [5.35, 2.432, 24.591], [1.838, 7.683, 24.595], [8.611, 4.268, 20.807], [0.774, 4.691, 18.369], [5.228, 6.914, 17.847], [3.597, 1.283, 24.171], [3.777, 9.15, 18.975], [7.558, 7.186, 19.71], [5.208, 6.637, 20.653], [1.848, 2.432, 24.599], [5.344, 7.68, 24.593], [1.348, 10.131, 18.513], [8.024, 8.115, 17.151], [7.091, 6.533, 24.161], [1.547, 4.676, 15.746], [7.088, 5.278, 22.576], [5.588, 8.131, 19.34], [8.844, 9.12, 23.068], [0.098, 1.281, 24.172], [2.056, 1.431, 20.431], [5.173, 1.399, 20.524], [8.824, 8.613, 18.996], [7.1, 2.754, 22.778], [8.839, 7.682, 24.592], [9.512, 10.456, 18.36], [1.329, 2.268, 16.851], [1.842, 9.12, 23.068], [3.591, 8.003, 22.781], [9.922, 6.488, 15.95], [5.684, 3.125, 17.029], [1.842, 5.24, 24.542], [8.847, 2.433, 24.598], [9.027, 9.402, 20.844], [0.092, 6.534, 24.165], [2.06, 4.013, 20.82], [2.78, 10.267, 14.143], [3.705, 4.234, 18.776], [8.931, 1.122, 15.644], [3.535, 2.077, 15.211], [7.441, 2.172, 16.3], [0.738, 5.497, 13.019], [4.376, 5.08, 15.599], [8.807, 8.022, 15.572], [3.762, 1.584, 18.291], [5.01, 7.425, 14.83], [2.224, 7.207, 17.305], [3.369, 6.08, 13.298], [0.091, 7.634, 18.661], [8.582, 3.212, 17.312], [4.22, 0.932, 16.512], [8.651, 5.129, 13.532], [1.107, 1.014, 14.58], [6.694, 4.559, 18.8], [5.946, 5.294, 13.494], [0.902, 5.899, 16.995], [6.938, 9.625, 19.015], [1.687, 2.88, 14.97], [1.93, 8.274, 18.947], [9.663, 1.006, 13.682], [2.686, 10.304, 16.278]]}, "structure_after_r2SCAN": {"cell_angstrom": [10.5, 10.5, 30.0], "elements": "O Si O O O Si Si Si Si O O Si O O O O Si O O O O O O Si O Si O O O O O Si O O O O Si O O Si O O Si O Si Si O O O Si Si Si Si O Si Si O Si O O O Si Si O O O O O O O O O O Hf O O O Hf Hf Hf O O O Hf O O O O Hf Hf Hf Hf O Hf Hf O O O O O Hf Hf O O O Hf Hf Hf O O O O O O O Hf O O O O O O O Hf O O Hf Hf Hf O O Hf O O O O Hf O O O O O O Hf O Sc O O O Ta O O Ta O O O O O O Ta O O O O Ta O Ta Ta Sc O", "tags": "10011101111111000001100011010111011110101011100001010001110100000111000122221112212121111111212211222121222122221112111221121212211122112211221211111111111111111111111111", "positions_angstrom": [[3.924, 0.441, 11.978], [4.524, 10.298, 6.065], [1.972, 4.996, 6.611], [2.966, 0.047, 9.648], [2.566, 5.099, 10.988], [4.848, 5.961, 14.127], [3.104, 3.962, 7.181], [10.187, 4.488, 12.848], [5.295, 10.01, 11.611], [0.673, 8.358, 10.784], [10.074, 9.497, 13.049], [0.898, 9.284, 12.112], [7.384, 3.047, 14.448], [7.046, 2.341, 10.175], [4.598, 0.019, 7.703], [3.506, 0.895, 5.402], [0.924, 6.164, 7.076], [7.426, 4.479, 6.458], [9.435, 8.549, 8.775], [10.744, 3.179, 13.681], [6.597, 0.401, 11.75], [1.912, 10.171, 7.006], [0.801, 6.593, 8.645], [9.848, 1.529, 6.409], [2.136, 8.889, 13.044], [8.825, 4.994, 10.306], [3.828, 8.836, 5.841], [8.793, 1.711, 12.14], [4.62, 3.964, 6.514], [2.818, 3.765, 13.225], [4.839, 3.768, 10.798], [10.359, 7.521, 9.636], [3.237, 8.404, 8.359], [7.287, 5.323, 15.712], [7.575, 8.789, 14.232], [5.004, 9.998, 14.766], [2.682, 0.928, 10.936], [7.57, 10.186, 7.658], [9.86, 4.181, 11.27], [2.565, 8.672, 6.885], [10.864, 9.435, 15.642], [9.697, 3.078, 6.816], [7.414, 4.691, 14.231], [5.417, 8.783, 12.617], [5.958, 8.771, 14.168], [2.15, 1.126, 6.284], [9.974, 0.565, 7.722], [9.91, 5.659, 6.692], [6.497, 2.114, 7.045], [3.347, 3.953, 10.182], [7.138, 0.727, 6.474], [7.811, 1.187, 11.016], [8.919, 4.444, 7.164], [8.658, 4.427, 8.782], [4.135, 9.626, 8.988], [6.326, 3.784, 10.174], [5.218, 9.357, 10.117], [2.461, 5.226, 12.592], [6.092, 4.233, 8.66], [1.282, 0.404, 11.647], [2.488, 2.455, 7.18], [8.942, 10.105, 8.54], [6.124, 3.7, 7.117], [1.508, 7.546, 6.402], [8.492, 1.073, 5.63], [7.317, 4.843, 10.891], [8.624, 0.219, 9.997], [9.301, 6.532, 10.348], [3.309, 4.565, 8.646], [6.03, 0.002, 5.529], [0.724, 1.404, 5.552], [2.643, 2.485, 10.494], [3.92, 2.742, 22.484], [5.67, 3.858, 22.765], [0.423, 5.268, 22.283], [5.663, 5.229, 24.234], [2.119, 9.339, 20.568], [7.405, 0.313, 20.24], [7.31, 5.435, 20.219], [7.423, 1.275, 23.874], [7.42, 0.018, 22.292], [0.41, 2.121, 18.775], [2.169, 10.479, 24.246], [5.706, 5.035, 16.888], [7.417, 7.992, 22.475], [5.661, 9.37, 20.696], [2.751, 6.879, 19.82], [9.178, 1.428, 20.477], [0.903, 0.507, 16.753], [3.877, 0.115, 20.124], [9.072, 2.893, 19.041], [2.165, 3.122, 18.811], [3.908, 5.269, 22.283], [5.643, 2.744, 18.968], [9.174, 3.857, 22.768], [9.167, 5.232, 24.235], [6.547, 0.55, 16.322], [5.643, 4.04, 20.637], [9.175, 10.479, 24.244], [5.67, 10.48, 24.248], [5.668, 9.11, 22.775], [3.936, 5.372, 20.24], [3.917, 0.018, 22.291], [7.41, 1.768, 18.733], [0.422, 2.742, 22.485], [3.914, 6.52, 23.868], [2.17, 3.859, 22.771], [0.461, 0.381, 20.081], [0.422, 0.02, 22.287], [0.416, 7.994, 22.478], [5.674, 2.422, 24.294], [2.162, 7.672, 24.298], [8.949, 4.232, 20.488], [0.977, 4.762, 18.092], [5.372, 6.732, 17.737], [3.921, 1.273, 23.874], [4.095, 9.051, 18.674], [7.884, 7.072, 19.254], [5.59, 6.613, 20.454], [2.173, 2.422, 24.302], [5.668, 7.67, 24.296], [1.721, 10.112, 18.359], [8.544, 8.486, 16.648], [7.415, 6.522, 23.864], [1.627, 4.753, 15.501], [7.413, 5.268, 22.279], [5.908, 8.057, 19.089], [9.168, 9.11, 22.771], [0.422, 1.271, 23.875], [2.357, 1.472, 20.159], [5.555, 1.336, 20.408], [9.122, 8.585, 18.594], [7.424, 2.743, 22.481], [9.164, 7.672, 24.295], [9.89, 10.437, 18.152], [1.897, 2.422, 16.713], [2.166, 9.11, 22.772], [3.916, 7.993, 22.484], [10.237, 6.803, 15.466], [5.766, 2.825, 16.767], [2.167, 5.23, 24.245], [9.171, 2.423, 24.301], [9.297, 9.37, 20.516], [0.416, 6.524, 23.868], [2.374, 4.097, 20.545], [3.02, 10.253, 14.145], [4.066, 4.162, 18.482], [9.196, 0.991, 15.279], [3.872, 2.042, 14.904], [7.758, 2.018, 15.988], [0.898, 5.592, 12.89], [4.419, 5.041, 15.378], [9.389, 8.448, 15.065], [4.222, 1.329, 18.201], [5.356, 7.383, 14.732], [2.546, 7.139, 17.019], [3.582, 6.24, 13.147], [0.408, 7.581, 18.258], [8.894, 3.058, 16.996], [4.67, 1.013, 16.301], [8.824, 5.064, 13.516], [1.435, 1.144, 14.48], [6.989, 4.365, 18.529], [6.124, 5.23, 13.387], [1.05, 6.047, 16.749], [7.248, 9.542, 18.706], [2.088, 2.986, 14.809], [2.298, 8.239, 18.657], [10.067, 1.127, 13.449], [2.994, 10.442, 16.192]]}, "run_times": ["melt and quench of 2 cells with the learned potential PET-MAD, 64 runs (170 atoms): 2,195 to 5,505 s each on 4 vCPUs (AMD EPYC, Intel Xeon).", "r²SCAN relaxation, 126 runs (170 atoms): 146 to 971 s each on 16 vCPUs (AMD EPYC, Intel Xeon).", "HSE06 single point, 4 runs (170 atoms): 446 to 531 s each on 16 vCPUs (AMD EPYC)."]}